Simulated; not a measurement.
{"formula": "Ca2La4Sb3O2", "space_group": "I4/mmm", "property": "optical response and colour of a metal", "method": {"name": "r²SCAN+rVV10", "program": "dft", "known_error": "In our tests on 21 metals, its reflectance near 633 nm missed the measured one by 4 percentage points in the median, but by 19 to 28 in copper, TiN and AuAl₂, and in an earlier test by 38 in VN."}, "notes": ["The spectrum is that of independent particles, without local fields or spin–orbit coupling. The free electrons' damping isn't calculated, but taken as 0.1 eV. The transitions between bands are smeared by 0.1 eV, and their lifetimes, which would smooth peaks and dips, are left out.", "A reflectance is a flat surface's at normal incidence, and the colour is that of its mirror reflection in daylight. They and ε are means over polarisations. The film is free-standing and has that mean ε, and the sunlight is AM1.5G. The sphere is far smaller than the wavelength, and a value for a range is a mean over photon energy. The dip is the lowest clear local minimum from 390 to 750 nm, and its place is only rough.", "r²SCAN+rVV10 misplaces the f levels of La, so the transitions from or to them are unreliable.", "The lowest plasmon is taken as the first energy at which ε₁ rises through zero with an ε₂ under 2, or under 5 if that zero is sharp. The strongest peak of energy loss can lie far higher. Over 8 eV ε₁ often grazes zero, so the plasmon can be many eV wide, and another zero could have counted. Its energy hasn't been tested against measurement."], "structure": {"cell": {"a": 4.866, "c": 25.63}, "sites": [["Ca", "4e", 0, 0, 0.3027], ["La", "8g", 0, 0.5, 0.0847], ["Sb", "2a", 0, 0, 0], ["Sb", "4e", 0, 0, 0.1789], ["O", "4e", 0, 0, 0.3938]], "relaxed_in": "r²SCAN+rVV10", "starting_structure": "a calculated one from the Alexandria database"}, "values": {"unscreened_plasma_energy_of_free_electrons_eV": 2.47, "least_unscreened_plasma_energy_over_polarisations_eV": 0.33, "polarisation_of_plasmon_and_onset": "across c", "lowest_plasmon_eV": 12.97, "interband_onset_eV": null, "reflectance_percent": {"450 nm": 36, "550 nm": 30, "633 nm": 22, "650 nm": 22}, "permittivity_at_633_nm": {"ε1": 5.8, "ε2": 3.6}, "dip_in_reflectance": {"wavelength_nm": 650, "reflectance_percent": 21}, "interband_ε2": {"0.5 eV": 17, "0.75 eV": 22, "1 eV": 5.6, "1.25 eV": 7.3, "1.5 eV": 7.4, "2 eV": 3.5, "3 eV": 11, "5 eV": 6.6}, "colour_CIELAB": {"L*": 60, "a*": -5, "b*": -10, "C*": 11}, "sunlight_absorbed_by_an_opaque_piece_percent": 64, "daylight_through_a_10_nm_film_percent": 56, "width_of_hyperbolic_range_eV": 0.06, "absorption_of_a_small_sphere_in_water_um2_per_um3": {"400 to 700 nm": 9.5, "700 to 1350 nm": 11}, "mean_interband_ε2_from_800_to_2500_nm": 12}, "ground_state": {"method": "r²SCAN+rVV10", "program": "dft", "energy_above_hull_meV_per_atom": 81, "magnetic_order": "none"}, "notes_on_the_results": {"notes": ["The free electrons' plasma energy is 2.47 eV (3.0 across c and 0.3 along c). The plasmon is given for light polarised across c, where the crystal conducts best. That polarisation's ε₁ first rises through zero at 1.24 eV, but with an ε₂ of 6.0 that is too damped to count as a plasmon. The lowest zero that is sharp, or has little loss, is the plasmon at 12.97 eV.", "Up to 8 eV, the mean ε₂ of the transitions between bands has local peaks of 26 at 0.6 eV, 13 at 3.3 eV and 7.2 at 6.0 eV. For light polarised across c, the ε₂ of the transitions between bands is already over 1 at 0.3 eV, the lowest energy that is looked at, so no onset is given. A clear window, in which it stays under 1 just above the plasmon, is looked for only where the plasmon lies under 5 eV.", "At 633 nm, depending on the polarisation, it reflects 23% across c and 20% along c, a contrast of 3 points.", "Between 0.5 and 5 eV, a small sphere of it in water absorbs with its most prominent peak at 1.08 eV, where its cross-section for each volume is 14 μm² per μm³ and ε is −2.9 + 5.7i for the polarisation that absorbs most. By 5 eV that cross-section has risen further, to 56. The sphere's plasmon needs ε₁ near −3.5 and a small ε₂.", "From 0.3 eV, the lowest energy that is looked at, to 0.36 eV the crystal is hyperbolic: ε₁ is negative for one polarisation and positive for another, and in both larger in size than ε₂. The loss matters least at 0.30 eV, where ε is −62 + 50i across c and 19 + 1.3i along c. Its upper end is set by the negative ε₁, and just beyond it ε is −36 + 37i across c."]}, "run_times": {"this_property": ["r²SCAN+rVV10 single point with independent-particle optics (11 atoms, 243 k-points, 203 bands, k·p interpolation between the k-points): 3.8 min on 4 vCPUs (Intel Xeon)."]}}